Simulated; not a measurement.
{"formula": "Sc5RuAl4", "space_group": "P4/mmm", "property": "surface energy and work function", "of": {"face": "(1 0 0)", "terminations": ["RuAl4, with 5 Sc at 1.66 Å beneath it as cut", "5 Sc, with RuAl4 at 1.66 Å beneath it as cut"]}, "method": {"name": "r²SCAN on a slab", "program": "dft", "known_error": "In our r²SCAN tests, work functions were 0.2 eV too low on average and up to 0.7 (37 faces of 16 crystals), and five elements' mean surface energies within 21% of measurement; compounds' are untested."}, "notes": ["The surface stress is rough: in our test on one face of a metal, it went from 0.8 to 1.9 N/m with the mesh and the thickness.", "The cut breaks 28.6 Sc–Al (2.91 to 2.92 Å), 8.9 Sc–Sc (3.32 Å) and 7.1 Sc–Ru (2.78 Å) bonds per nm², for the two new faces together.", "The slab's two sides differ, so its energy and stress are their means, and any pair of numbers is in the order of the terminations.", "The slab is bare and stoichiometric. A learned potential (PET-OMat) chose its cut and starting positions, from which r²SCAN relaxed it, with its middle held. A reconstruction may have been missed, and no other thickness was tried."], "values": {"mean_surface_energy_J_per_m2": 1.82, "work_function_eV": [3.98, 3.29], "mean_tensile_surface_stress_averaged_over_directions_N_per_m": 1.5, "outer_atoms_move_out_from_slab_middle_A": [{"Ru": -0.28, "Al": -0.08}, {"Sc": -0.03}]}, "structure": {"cell": {"a": 3.321, "c": 16.874}, "sites": [["Sc", "1a", 0, 0, 0], ["Sc", "2g", 0, 0, 0.2061], ["Sc", "2g", 0, 0, 0.4117], ["Ru", "1d", 0.5, 0.5, 0.5], ["Al", "2h", 0.5, 0.5, 0.103], ["Al", "2h", 0.5, 0.5, 0.3094]], "relaxed_in": "r²SCAN", "starting_structure": "a calculated one from the Alexandria database", "slab": {"atoms": 40, "thickness_A": 13.3, "surface_cell": {"a": 3.32, "b": 16.87, "gamma": 90.0}}}, "ground_state": {"method": "r²SCAN", "program": "dft", "energy_above_hull_meV_per_atom": 6, "magnetic_order": "none"}, "notes_on_the_results": {"notes": ["Another cut of this face gives 1.82 J/m², as the mean of its two sides."]}, "run_times": {"this_property": ["The learned potential PET-OMat, first guess at the structure, which DFT may not use (10 atoms): 12 s on 4 vCPUs (AMD EPYC).", "The learned potential PET-OMat, screening and relaxations of candidate slabs, 3 runs (at most 112 atoms): from 30 s (1 face) to 4.5 min (15 faces) on 16 vCPUs (AMD EPYC), summing to 5.9 min.", "r²SCAN relaxation in a fixed cell, 4 runs (cell with vacuum): from 6 s (10 atoms, 121 k-points, 4 steps) to 3.0 min (40 atoms, 33 k-points, 6 steps) on 16 vCPUs (Intel Xeon), summing to 5.8 min.", "r²SCAN single point (10 atoms, 289 k-points, cell with vacuum): 43 s on 4 vCPUs (Intel Xeon).", "r²SCAN single point, 6 runs: from 11 s (10 atoms, 1,156 k-points) to 86 s (40 atoms, 68 k-points, cell with vacuum) on 16 vCPUs, summing to 4.4 min.", "Together these used 4.4 vCPU-hours.", "These runs were for 4 cuts of its faces together."]}}